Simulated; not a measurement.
{"formula": "GeVSe3", "space_group": "P-1", "property": "Bader charges", "method": {"name": "r²SCAN+rVV10, with Bader's analysis of the density", "program": "our DFT code", "known_error": "In our tests on over 100 crystals, our DFT code's and VASP's mean charges of an element differed by 0.01 e in the median, and by about 0.3 e at most, in perchlorates, where our DFT code's match a calculation with all the electrons."}, "notes": ["A Bader charge is not an oxidation state: in a salt it's usually smaller, and in an alloy it also counts how the atoms share the space.", "Our own script averages the atoms' charges, and gives any maximum of the density on a bond between two like atoms of a non-metal or metalloid to those atoms.", "The remaining notes are on the crystal's structure and ground state.", "The crystal's structure is within 0.1 Å of space group R-3.", "Without a U, the gap in r²SCAN+rVV10 of a compound with moments on an open d shell can be several times too narrow.", "r²SCAN+rVV10 can choose the wrong magnetic order, or give one to a crystal that really has none."], "values": {"mean_charges_e": {"Ge": 0.75, "V": 1.41, "Se": -0.72}, "mean_basin_volumes_Å3": {"Ge": 16.1, "V": 11.0, "Se": 28.7}}, "structure": {"cell": {"a": 6.375, "b": 6.377, "c": 7.408, "alpha": 64.6, "beta": 64.39, "gamma": 60.05}, "sites": [["Ge", "2i", 0.061, 0.0609, 0.3174], ["V", "2i", 0.3339, 0.3341, 0.4981], ["Se", "2i", 0.0829, 0.4494, 0.2478], ["Se", "2i", 0.2799, 0.9172, 0.7521], ["Se", "2i", 0.4491, 0.721, 0.2472]], "relaxed_in": "r²SCAN+rVV10", "starting_structure": "a calculated one from the Alexandria database"}, "ground_state": {"method": "r²SCAN+rVV10", "program": "our DFT code", "energy_above_hull_meV_per_atom": 23, "magnetic_order": "antiferromagnetic"}, "run_times": {"this_property": ["Our DFT code, r²SCAN+rVV10 single point with Bader charges (20 atoms, 90 k-points, spin-polarised): 80 s on 16 vCPUs (Intel Xeon)."]}}